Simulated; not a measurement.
{"property": "adsorption energy", "adsorbate": "SiH3(NSi2H6)", "adsorbate_name": "trisilylamine", "adsorbate_formula": "H9NSi3", "surface": "bare α-Al₂O₃(0001)", "series": ["Adsorption of the monoaminosilanes on bare α-Al₂O₃(0001), changing the amino group", "Adsorption of SiH3(NSi2H6) on bare oxides, changing the oxide", "Adsorption of SiH3(NSi2H6) on α-Al₂O₃(0001), changing how the surface is ended"], "definition": "The energy of the slab with one adsorbate, less those of the relaxed clean slab and the free adsorbate, so that a negative one means binding. It has no zero-point, thermal or spin–orbit term.", "method": "Plane-wave PAW DFT, with a dipole correction and Gaussian smearing of 0.01 eV, extrapolated to none. r²SCAN+rVV10 relaxed the slabs at a cutoff of 570 eV with the Γ point. rev-vdW-DF2, RPBE-D3, HSE06-D3 and ωB97M-V are self-consistent single points on those structures, at 510 eV (570 for ωB97M-V). D3 is the dftd3 library's, with zero damping for RPBE and Becke–Johnson damping for HSE06. The free adsorbate is in a box, at Γ, relaxed from a conformer that the learned potential OrbMol chose. The DFT code's cutoffs are the middle of a smooth edge, and its single points have its search for lower electronic states. The slab's runs have no spin, and that with the adsorbate was tested for a magnetic state.", "slab": "The slab was cut from the bulk crystal, with 4 Al–O₃–Al layers, of which the lowest is held. Its back is bare and relaxed. Its cell has 56 Al and 84 O, and one adsorbate on one side, which is 0.73 per nm².", "search": "The learned potential PET-MAD with D3 and another learned potential proposed poses from 240 starts and 48 further moves. DFT took a few steps in 12 trials, and went on to relax 4. The search was for the whole molecule, and didn't look for its reactions, whose products may lie much lower. Starts were put in contact, so a barrier may lie between the gas and a structure here.", "known_errors": "Against 25 measured energies of small molecules on bare MgO, TiO₂ and ZnO, r²SCAN+rVV10 passed our check. It missed them by 0.12 eV on average (20% of their mean), always binding too strongly, and changes between like cases by 0.08 eV (23%). The other methods' errors in the energies were 9% in rev-vdW-DF2, 17% in RPBE-D3, 24% in HSE06-D3 and 19% in ωB97M-V. None of those adsorbates had Si, so this case counts as unchecked. In 76 adsorptions of molecules on silicon and, less often, its oxide and nitride, mostly weak ones, the mean differences from our values corrected to CCSD(T) were 8% (0.05 eV) for r²SCAN+rVV10, 10% for rev-vdW-DF2, 12% for ωB97M-V, 15% for RPBE-D3 and 17% for HSE06-D3. In 70 random cases, two searches that were at least as thorough as this one differed by over 0.05 eV in five (by up to 1.2 eV, or about 50%), and in a sixth only one of them found a minimum with the molecule whole. So a lower structure is missed in a few per cent or more. In 25 cases, 1.3 to 2 times the area moved the energy by 0.02 eV on average (1%), and 0.19 at most. In 27 cases on nine crystalline faces, a slab half as thick again moved it by 0.01 eV on average (1%) and 0.08 at most, but on rutile TiO₂(110) the thickness moved it by up to 0.3 eV (12%).", "adsorption_energy_eV": {"r²SCAN+rVV10": -2.04, "rev-vdW-DF2": -1.87, "RPBE-D3": -1.89, "HSE06-D3": -2.33, "ωB97M-V": -2.04}, "agreement": "The 5 functionals agree on the sign. They span 0.46 eV, or 23% of r²SCAN+rVV10's value.", "lower_product_from_another_start": {"about": "So in r²SCAN+rVV10 the whole adsorbate is at best metastable. The barrier to this wasn't calculated and may be high, and other products may lie lower.", "binding": "It is split into H8NSi3 (bonded to the surface's Al and O) and H (bonded to the surface's Al). Within the adsorbate 1 Si–H bond opened. Within the slab 1 Al–O bond formed.", "energy_from_the_same_zero_eV": {"r²SCAN+rVV10": -2.51, "rev-vdW-DF2": -2.34, "RPBE-D3": -2.33, "HSE06-D3": -2.9, "ωB97M-V": -2.59}}, "log10_of_the_desorption_rate_per_s": {"about": "Only an estimate, which takes the binding energy for the barrier. Its prefactor of 1e16 per second is assumed, and could be off by two or three powers of ten. Each 0.1 eV of error in the energy is about another, and r²SCAN+rVV10 mostly binds too strongly, so the true rate is probably higher, and may lie outside the range. A reaction may come first.", "150 °C": {"r²SCAN+rVV10": -8, "range_over_the_functionals": [-12, -6]}, "300 °C": {"r²SCAN+rVV10": -2, "range_over_the_functionals": [-4, 0]}}, "in_r²SCAN+rVV10": {"geometry": {"about": "A bond here is a distance within 0.4 Å of the sum of two covalent radii, or 0.3 Å with H.", "binding": "1 of its Si is bonded to 1 O of the surface; its N is bonded to 1 Al of the surface; 1 of its H is bonded to 1 Al of the surface.", "bonds_to_the_surface": {"adsorbate Si (which had bonds to 3 H and 1 N) to surface O (which had bonds to 3 Al)": {"ang": [1.71], "bond_index_ICOBI": [0.68]}, "adsorbate N (which had bonds to 3 Si) to surface Al (which had bonds to 3 O)": {"ang": [1.89], "bond_index_ICOBI": [0.51]}, "adsorbate H (which had bonds to 1 Si) to surface Al (which had bonds to 3 O)": {"ang": [1.7], "bond_index_ICOBI": [0.38]}}, "height_of_its_lowest_Si_over_the_outermost_Al_and_O_ang": 1.96, "its_most_changed_bonds_free_and_adsorbed_ang": {"Si–N": [[1.733, 2.033], [1.733, 1.772], [1.733, 1.767]], "Si–H": [[1.484, 1.699], [1.484, 1.476], [1.485, 1.477], [1.484, 1.478]]}, "angles_free_and_adsorbed_deg": {"at its bonded N": [[120.0, 120.0, 120.0], [112.6, 113.6, 113.8]]}, "largest_move_in_the_slab_but_for_H_ang": {"Al": 0.45}, "shortest_distance_to_its_periodic_images_ang": 6.9}, "parts_of_the_energy_eV": {"straining_the_slab": 1.72, "straining_the_adsorbate": 3.89, "joining_the_two_in_those_shapes": -7.65}, "rVV10's_term_within_the_whole_eV": -0.47, "bader_charges_e": {"net_on_the_adsorbate's_atoms": 0.0, "at_its_closest_bonds_before_and_after": {"adsorbate Si (which had bonds to 3 H and 1 N)": [2.91, 2.96], "surface O (which had bonds to 3 Al)": [-1.71, -1.72], "adsorbate N (which had bonds to 3 Si)": [-2.41, -2.42], "adsorbate H (which had bonds to 1 Si)": [-0.7, -0.77]}}, "dipole_of_the_free_adsorbate_debye": 0.01, "shift_of_the_vacuum_level_on_adsorption_eV": -0.04, "other_relaxed_structures": [{"binding": "Its H is near enough to the surface's Al for a long or partial bond.", "closest_bonds": ["adsorbate H (which had bonds to 1 Si) to surface Al (which had bonds to 3 O), 1.92 Å"], "energy_from_the_same_zero_eV": -1.37}], "structure": {"about": "In Å, from the slab's nearest atom, with z along the outward normal.", "cell_ang": [[12.576, 0.0, 0.0], [-6.288, 10.891, 0.0], [0.0, 0.0, 28.0]], "adsorbate": ["Si -4.31 3.07 2.77", "H -3.32 3.97 2.14", "H -4.00 2.89 4.21", "H -5.67 3.64 2.64", "Si -5.26 0.26 2.81", "N -4.27 1.48 1.99", "Si -2.39 0.82 1.59", "H -4.70 0.03 4.17", "H -6.64 0.78 2.94", "H -5.25 -1.00 2.04", "H -1.81 1.96 2.32", "H -2.69 -0.49 2.21", "H -0.79 0.26 1.49"], "nearest_atoms_of_the_slab": ["Al 0.00 0.00 0.00", "O -2.80 1.05 -0.06", "Al -4.55 1.60 0.13", "O -1.25 -1.05 -0.56", "O -0.21 1.63 -0.51", "O -2.13 3.59 -0.43", "O -3.78 -1.43 -0.46", "O -5.70 0.50 -0.47", "O -6.43 -2.14 -0.44", "O -4.71 3.19 -0.45", "O -3.76 5.62 -0.42", "O 1.57 -0.58 -0.43", "Al -1.72 2.08 -1.32", "Al -5.32 -1.02 -1.31", "O -6.63 5.14 -0.44", "Al -0.83 4.67 -0.31", "Al -3.53 -3.10 -0.32", "Al -2.61 -0.62 -1.73", "O -7.34 2.51 -0.42", "Al -8.02 -1.56 -0.32", "Al -3.54 4.12 -1.57", "O -8.31 0.09 -0.44", "Al -5.33 6.21 -0.31"]}}, "orbital_levels_from_the_vacuum_eV": {"about": "A thin slab's edges differ from a thick crystal's, and may be those of either face. An empty level within 1.2 eV of the vacuum is left out.", "r²SCAN+rVV10": {"clean_slab_over_the_whole_zone": {"highest_filled": -6.63, "lowest_empty": -1.29}, "free_adsorbate": {"highest_filled": -6.68}, "with_the_adsorbate_on_the_mesh": {"highest_filled": -6.47, "lowest_empty": -1.26, "shares_of_those_on_the_adsorbate": [0.14, 0.24]}}, "HSE06": {"clean_slab_over_the_whole_zone": {"highest_filled": -7.37}, "free_adsorbate": {"highest_filled": -7.3}, "with_the_adsorbate_on_the_mesh": {"highest_filled": -7.17, "shares_of_those_on_the_adsorbate": [0.3]}}}, "runs_below": "They are those on the slab with its adsorbate, and any that ran out of memory. The references' had like inputs, and are left out with their warnings. The first steps were stopped after six on purpose, which the DFT code can call a failure.", "run_times": ["relaxations with a learned potential, and not DFT (153 atoms): 30 s on one shared H100.", "search for poses with the learned potential PET-MAD-S 1.6.0 and D3 (153 atoms): 1,878 s on 16 vCPUs (AMD EPYC).", "r²SCAN+rVV10 first steps from several poses in the DFT code, 4 runs (153 atoms): 172 to 358 s each on 8 vCPUs (AMD EPYC, Intel Xeon).", "r²SCAN+rVV10 relaxation (153 atoms): 123 s on 8 vCPUs (AMD EPYC).", "r²SCAN+rVV10 single point, 3 runs (153 atoms): 129 to 293 s each on 8 vCPUs (AMD EPYC).", "rev-vdW-DF2 and RPBE single points, 2 runs (153 atoms): 41 to 49 s each on 8 vCPUs (AMD EPYC).", "HSE06 single point, 2 runs (153 atoms): 12 to 16 s each on one H200.", "ωB97M-V single point, 2 runs (153 atoms): 17 s each on one H200."]}